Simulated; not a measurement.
{"formula": "RuPS", "space_group": "P2_1", "property": "refractive index and optical absorption", "method": {"name": "r²SCAN by independent particles, moved to HSE06's gap, without excitons, local fields, phonons or spin–orbit coupling", "program": "dft", "known_error": "In our tests on 54 crystals with direct gaps over 1.2 eV, it missed the refractive index measured below the gap by 3% on average, while Abbe numbers were about a quarter too high, and absorption near the edge was often only half the measured."}, "notes": ["The onsets share the error of HSE06's gap. In our tests on 13 compounds of Ru, Rh or Os without moments, to which it gave under 2.3 eV, HSE06's gap was always wider than the measured one, by 0.35 eV on average.", "Coordinates of k are in the reciprocal axes of the conventional cell.", "The remaining notes are on the crystal's structure and ground state.", "The gap in r²SCAN is typically 20 to 30% too narrow, by our tests."], "structure": {"cell": {"a": 5.777, "b": 5.774, "c": 5.849, "beta": 111.7}, "sites": [["Ru", "2a", 0.2252, 0, 0.458], ["Ru", "2a", 0.2243, 0.4962, 0.9607], ["P", "2a", 0.1615, 0.1296, 0.0676], ["P", "2a", 0.3427, 0.6228, 0.3833], ["S", "2a", 0.1641, 0.3815, 0.5631], ["S", "2a", 0.3411, 0.8891, 0.8862]], "relaxed_in": "r²SCAN", "starting_structure": "a calculated one from the Alexandria database"}, "values": {"refractive_index_at_long_wavelengths": 3.7, "electronic_permittivity": 13.7, "refractive_index_at_589_nm": 4.47, "refractive_index_at_589_nm_by_polarisation": {"nearly perpendicular to the bc plane": 4.24, "at 5° from c": 4.44, "along b": 4.72}, "birefringence_at_long_wavelengths": 0.096, "birefringence_at_589_nm": 0.483, "abbe_number": null, "onset_of_direct_absorption_at_1_per_μm_eV": 2.17, "onset_above_band_gap_eV": 0.38, "onset_of_direct_absorption_at_10_per_μm_eV": 2.25, "direct_absorption_at_589_nm_per_μm": 0, "efficiency_of_an_ideal_solar_cell_0.5_μm_thick_by_direct_absorption_percent": 15.2}, "ground_state": {"method": "r²SCAN", "program": "dft", "energy_above_hull_meV_per_atom": 47, "magnetic_order": "none"}, "notes_on_the_results": {"notes": ["Every transition is moved up by 0.69 eV, which makes the least direct gap 2.17 eV, as in HSE06. The band gap in HSE06 is 1.79 eV, and without phonons nothing is absorbed between the two.", "The transition across r²SCAN's least direct gap, at a point near k = (0.05, 0.43, −0.33), is weak: its Kane energy 2|p|²/m is 0.36 eV, as a mean over polarisations. The first transition at that point whose mean Kane energy is 1 eV or more lies 2.06 eV higher. But absorption is strong just above that gap, so the transition across the least direct gap doesn't describe the edge.", "The polarisations' onsets lie close together: their spread, from where one reaches 1 per μm to where all do, is 0.02 eV.", "Up to 9 eV, the mean ε₂, smoothed by 0.1 eV, has a peak of 24 at 4.7 eV.", "The mean index rises by 0.1362 from 656 to 486 nm, for an Abbe number of 25.6, which doesn't count, since the crystal absorbs at or near those wavelengths.", "Sunlight (AM1.5G) offers 20.0 mA/cm² above the band gap of 1.79 eV, of which a film 500 nm thick on a mirror, with no reflection at its front, absorbs 11.2 by direct transitions. With only the radiative loss of a perfect absorber with that gap, a film's efficiency would be 15.2%. With so indirect a gap a real film also absorbs with a phonon's help, as silicon does, and could be far more efficient.", "The remaining notes are on the crystal's structure and ground state.", "The crystal lies 47 meV per atom above another structure of this formula, one from our own calculations in space group P2_1/c."]}, "run_times": {"this_property": ["HSE06 single point with band energies (12 atoms, 80 k-points, bands at 8 k-points): 36 s on 16 vCPUs (AMD EPYC).", "r²SCAN single point with independent-particle optics (12 atoms, 96 k-points, 113 bands, k·p interpolation between the k-points): 65 s on 4 vCPUs (AMD EPYC).", "r²SCAN single point with independent-particle optics (12 atoms, 96 k-points, 1 k-point for the optics, 37 empty bands): 28 s on 4 vCPUs (AMD EPYC).", "Together these used 16 vCPU-minutes."]}}